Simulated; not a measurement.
{"formula": "CuMgMn3O8", "space_group": "C2/m", "property": "orbital make-up of the electronic states", "method": {"name": "r²SCAN+U (U = 3 eV on Cu and 1.7 eV on Mn), with Löwdin's projections of the states", "program": "our DFT code", "known_error": "In our tests on eleven compounds of Cr to Ni, VASP's U, which acts on other orbitals than our DFT code's, gave the d states 1 to 9 points more of the valence edge, in one made the lowest empty state another band's, and moved the d states' centre up by up to 0.4 eV and the anion's p down by up to 0.6 in the five where those were compared, while another choice of orbitals often changes a share by 10 to 60% of itself."}, "notes": ["Our DFT code projects the states on free atoms' orbitals, made orthogonal by Löwdin's method, and our own script averages over energy, so counts and shares are approximate.", "A shell's centre is the mean energy of the middle 80% of its filled states, over all its element's atoms, and its marks are the means around their 10% and 90% points. Its count includes its share of the bonds, so a formally empty shell has one too.", "What a shell has below the lowest energy that is counted, as in the 2s bands of N, O and F, is left out, so its count can be short.", "Energies are from the valence-band top, and states are counted down to −12 eV. A shell may have gaps between its marks, so its centre is a mean and needn't be a level. Weight in a distant band can pull a mark far out, and the centre too.", "The U lowers the filled states of the shell that it acts on and raises the empty ones, so these figures depend on its size.", "The shares of the highest filled and the lowest empty state are means over any states that are degenerate with them. Those within 0.3 eV can differ, since a flatter band nearby can outweigh that state.", "The rest of the states lies in shells that aren't named, such as most elements' outer s, or in no orbital, as between the atoms. Most metals' empty p shells aren't projected on, so their neighbours' counts and shares take in part of that weight.", "The remaining notes are on the crystal's structure and ground state.", "In our tests on ten oxides and oxychlorides of divalent Cu, the gap in r²SCAN with a U missed measured ones by 0.4 eV on average, and was from 1.0 too narrow to 0.4 too wide.", "r²SCAN+U can choose the wrong magnetic order, or give one to a crystal that really has none.", "Where Cu is beyond divalent, the gap and the moments can be false: r²SCAN with a U gave both to LaCuO₃, whose films are paramagnetic metals (Wang et al., arXiv:2504.07369, 2025).", "With a U, an order of the d orbitals can distort a crystal far more than it really does."], "caution": "The crystal's structure or ground state is in some doubt; see the notes after the results.", "values": {"filled_shells": {"Cu 3d": {"electrons_per_atom": 9.2, "centre_eV": -3.46, "lower_mark_eV": -5.7, "upper_mark_eV": -1.5}, "Mn 3d": {"electrons_per_atom": 4.8, "centre_eV": -4.16, "lower_mark_eV": -6.2, "upper_mark_eV": -1.7}, "O 2p": {"electrons_per_atom": 5.0, "centre_eV": -3.13, "lower_mark_eV": -5.6, "upper_mark_eV": -1.0}}, "shares_within_0.3_eV_of_the_valence_band_top_percent": {"O 2p": 67, "Cu 3d": 23, "Mn 3d": 8, "the rest": 3}, "shares_within_0.3_eV_of_the_conduction_band_bottom_percent": {"Cu 3d": 33, "O 2p": 31, "Mn 3d": 29, "the rest": 7}, "shares_of_the_highest_filled_state_percent": {"O 2p": 68, "Cu 3d": 22, "Mn 3d": 8, "the rest": 2}, "shares_of_the_lowest_empty_state_percent": {"Cu 3d": 40, "Mn 3d": 27, "O 2p": 25, "the rest": 8}, "other_spins_edge_below_the_valence_band_top_eV": 0.34, "other_spins_edge_above_the_conduction_band_bottom_eV": 0.64, "top_and_bottom_have_opposite_spins": false}, "structure": {"cell": {"a": 10.08, "b": 5.77, "c": 5.641, "beta": 119.53}, "sites": [["Cu", "2a", 0, 0, 0], ["Mg", "2d", 0, 0.5, 0.5], ["Mn", "2c", 0, 0, 0.5], ["Mn", "4f", 0.25, 0.25, 0.5], ["O", "4i", 0.2196, 0, 0.6972], ["O", "4i", 0.2718, 0, 0.3076], ["O", "8j", 0.0315, 0.2282, 0.2897]], "relaxed_in": "r²SCAN+U (U = 3 eV on Cu and 1.7 eV on Mn)", "starting_structure": "a calculated one from the Materials Project"}, "ground_state": {"method": "r²SCAN+U", "program": "our DFT code", "energy_above_hull_meV_per_atom": 48, "magnetic_order": "ferrimagnetic"}, "notes_on_the_results": {"notes": ["The remaining notes are on the crystal's structure and ground state.", "The crystal's relaxation began in space group R-3m with 13 atoms in the primitive cell, and didn't keep that symmetry.", "The electrons with a U may settle in several states, and this is the lowest that a search found in this cell."]}, "run_times": {"this_property": ["Our DFT code, r²SCAN+U single point with density of states (13 atoms, 180 k-points, 2,028-point k-mesh for the density of states, spin-polarised): 70 s on 16 vCPUs (AMD EPYC)."]}}